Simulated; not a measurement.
{"formula": "La2Ru12P7", "space_group": "P-6", "property": "Mössbauer parameters", "of": {"nucleus": "99Ru"}, "method": {"name": "r²SCAN", "program": "dft", "known_error": "In our tests its isomer shifts missed 11 measured ones by 0.06 mm/s on average, of a range of 1.9."}, "notes": ["The parameters are for atoms at rest. Velocities are for the γ ray of 89.4 keV. The coupling is eQVzz, for the excited level's tabulated quadrupole moment Q of +231 mb (Stone, IAEA, INDC(NDS)-0833, 2021). A site's number counts its element's sites in the structure's order.", "The isomer shift is against Ru metal, from the density at the nucleus by a straight line that is fitted to the measured shifts of 11 sites. Four of those are complex ions, which we calculated in salts of our own choice. We haven't compared this nucleus's calculated couplings with measured ones.", "Where the asymmetry is near 1, the signs and Vzz's axis say little."], "caution": "Some of these results are doubtful; see the notes after them.", "structure": {"cell": {"a": 9.458, "c": 3.961}, "sites": [["La", "1a", 0, 0, 0], ["La", "1d", "1/3", "2/3", 0.5], ["Ru", "3j", 0.0882, 0.398, 0], ["Ru", "3j", 0.3979, 0.2236, 0], ["Ru", "3k", 0.0565, 0.7725, 0.5], ["Ru", "3k", 0.5482, 0.1278, 0.5], ["P", "1e", "2/3", "1/3", 0], ["P", "3j", 0.0858, 0.646, 0], ["P", "3k", 0.2746, 0.0477, 0.5]], "relaxed_in": "r²SCAN", "starting_structure": "a calculated one from the Alexandria database"}, "values": {"sites": {"Ru1": {"isomer_shift_mm_per_s": -0.43, "quadrupole_coupling_mm_per_s": -0.3, "Vzz_1e21_V_per_m2": -3.93, "asymmetry": 0.16, "Vzz_axis": "at right angles to c"}, "Ru2": {"isomer_shift_mm_per_s": -0.29, "quadrupole_coupling_mm_per_s": -0.26, "Vzz_1e21_V_per_m2": -3.34, "asymmetry": 0.64, "Vzz_axis": "at right angles to c"}, "Ru3": {"isomer_shift_mm_per_s": -0.43, "quadrupole_coupling_mm_per_s": 0.29, "Vzz_1e21_V_per_m2": 3.7, "asymmetry": 0.61, "Vzz_axis": "at right angles to c"}, "Ru4": {"isomer_shift_mm_per_s": -0.62, "quadrupole_coupling_mm_per_s": 0.68, "Vzz_1e21_V_per_m2": 8.76, "asymmetry": 0.98}}, "mean_isomer_shift_mm_per_s": -0.44}, "ground_state": {"method": "r²SCAN", "program": "dft", "energy_above_hull_meV_per_atom": 0, "magnetic_order": "none"}, "notes_on_the_results": {"notes": ["At Ru4 the asymmetry is so near 1 that the quadrupole coupling and Vzz have no sign.", "By Löwdin's projections, Ru1's d orbitals hold 7.43 electrons, and dxy + dx²−y² − (dxz + dyz)/2 − dz² is 0.00, with z along the axis of Vzz; Ru3's d orbitals hold 7.46 electrons, and dxy + dx²−y² − (dxz + dyz)/2 − dz² is −0.11, with z along the axis of Vzz; Ru4's d orbitals hold 7.38 electrons, and dxy + dx²−y² − (dxz + dyz)/2 − dz² is +0.07, with z along the axis of Vzz. These counts move charge from anions to cations, so they compare only between sites with like neighbours, and to about 0.03 electron. A positive imbalance makes Vzz more positive, but uneven p orbitals, which aren't counted, often outweigh it."]}, "run_times": {"this_property": ["r²SCAN single point with electric field gradients, 2 runs (21 atoms): 14 s (351 k-points) and 26 s (784 k-points) on 16 vCPUs (AMD EPYC).", "r²SCAN single point (21 atoms, 351 k-points): 30 s on 16 vCPUs (AMD EPYC).", "Together these used 19 vCPU-minutes."]}}